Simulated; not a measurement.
{"material": "AlN with Si on 6.25% of the cation sites and compensating vacancies on 2.08% of the cation sites, as a (0001) film at -2% biaxial strain", "wanted": "its permittivity, stiffness and piezoelectric constants", "series": ["AlN with 3 X on cation sites and 1 cation vacancy, in a cell of 48 formula units, as a film at -2% strain: the element X changes", "AlN with 3 Si on cation sites and 1 cation vacancy, in a cell of 48 formula units, as a film: the strain changes"], "method": "Plane-wave PAW DFT in our DFT code, at 0 K, in a neutral periodic cell of 48 formula units, Al44Si3N48, with a smooth cutoff centred at 570 eV (510 in HSE06). Structures were searched with the learned potential PET-MAD, and relaxed on the forces of r²SCAN+rVV10. The cations are in one fixed quasi-random arrangement. Vacancies and guest anions are on the lowest sites that a search of the stress-free phase found. The film is a bulk cell with no surfaces, whose plane is held at this strain from the same composition's stress-free wurtzite phase (positive is tensile). Its height is free. Values in r²SCAN, PBEsol and LDA are each relaxed again in that functional, on its own lattice. Gaps are between the last filled and the first empty level on four k-points that include Γ, after a search for lower electronic states, and HSE06's are on the r²SCAN+rVV10 structures. Optical permittivities and Born charges are by perturbation theory, on k-points that our DFT code refines. The ions' harmonic response, the stiffness and the Berry phases are by finite differences on the k-point (¼, ¼, ¼).", "definitions": "Permittivities are relative and at fixed strain, stiffnesses are at fixed field, and piezoelectric constants are the proper ones. All are those of one domain, with no part from moving walls, hopping defects or a change of phase. Axis 3 is c, from a cation to the anion that it bonds along c, and the tensors are averaged about it. d33f = e33/C33 and e31f = e31 − e33·C13/C33 are a clamped film's, kt² = e33²/(e33² + ε₀·ε33·C33), and the sound speed is the longitudinal one at open circuit. Stiffnesses are the slopes of the stress in the strained state, and C13 is that of σ3. The effective polar frequency is that at which one vibration with all the Born charges' strength would give the ions' part of the permittivity. The shifts are means along axis 3, for a field or a strain along it, and linearity is tested only there. Coordinations are Hoppe's effective ones.", "known_errors": ["Mean errors of r²SCAN+rVV10 against measurements at room temperature, with marks that were set beforehand: undoped wurtzites' stiffness, 5% on 15 values (mark 10%); undoped wurtzites' piezoelectric constants, 17% on 6 values (mark 20%); undoped wurtzites' static permittivity, 8% on 5 values (mark 15%); AlScN's stiffness, 5% on 14 values (mark 10%) and 8% on 6 changes with doping (mark 50%); AlScN's piezoelectric constants e, 10% on 11 values (mark 20%) and 22% on 2 changes with doping (mark 50%); AlScN's piezoelectric constants d, 13% on 7 values (mark 30%); d33 in wurtzite alloys other than AlScN, 57% on 4 values (mark 30%), which misses; their gain in d33, 37% on 6 changes with doping (mark 50%); AlN alloys' coupling, 36% on 7 values (mark 30%) and 65% on 2 changes with doping (mark 50%), which misses; AlN alloys' sound speed, 6% on 5 values (mark 7%) and 20% on 3 changes with doping (mark 50%); AlN alloys' static permittivity, 19% on 8 values (mark 20%); wurtzites' optical permittivity, 12% on 11 values (mark 10%) and 37% on 5 changes with doping (mark 50%), which misses.", "For AlN and its alloys alone, the sizes were off by these amounts: static permittivity −35 to +15% (9 values); constants e −13 to +24% (14 values); constants d −22 to +28% (9 values); coupling −4 to +94% (7 values); stiffness −16 to +14% (19 values); optical permittivity −6 to −3% (3 values).", "Most alloys' measured values are films' or resonators', and laboratories differ by up to about half, so that error may not all be the method's. Strained films, GaN's piezoelectric constants and hosts other than AlN, GaN and ZnO weren't checked against measurements.", "Against denser k-meshes, in three alloys, the semilocal permittivities, stiffnesses and e33 moved by 0.2% at most, and the shears' e by under 2%.", "In 8 polar cells VASP, along our DFT code's patterns of shifts, differed on average by 12.6% in the ions' part of ε33, 1.2% in e33 and 0.3% in C33.", "In 12 nitride alloys, the standard deviation between two or three quasi-random arrangements was 0 to 8% in e33, 1 to 12% in d33f and 0 to 5% in ε33."], "phases": {"wurtzite": {"static_permittivity_33": {"r²SCAN+rVV10": 8.97, "r²SCAN": 9.0, "PBEsol": 9.6, "LDA": 9.36}, "static_permittivity_11": {"r²SCAN+rVV10": 7.65, "r²SCAN": 7.65, "PBEsol": 8.18, "LDA": 7.99}, "optical_permittivity_33": {"r²SCAN+rVV10": 4.4, "r²SCAN": 4.38, "PBEsol": 4.79, "LDA": 4.69}, "optical_permittivity_11": {"r²SCAN+rVV10": 4.16, "r²SCAN": 4.14, "PBEsol": 4.51, "LDA": 4.43}, "e33_C_per_m2": {"r²SCAN+rVV10": 1.18, "r²SCAN": 1.14, "PBEsol": 1.25, "LDA": 1.31}, "e31_C_per_m2": {"r²SCAN+rVV10": -0.7, "r²SCAN": -0.68, "PBEsol": -0.73, "LDA": -0.76}, "e15_C_per_m2": {"r²SCAN+rVV10": -0.47, "r²SCAN": -0.45, "PBEsol": -0.5, "LDA": -0.52}, "d33f_pm_per_V": {"r²SCAN+rVV10": 2.74, "r²SCAN": 2.64, "PBEsol": 3.13, "LDA": 3.13}, "e31f_C_per_m2": {"r²SCAN+rVV10": -0.99, "r²SCAN": -0.95, "PBEsol": -1.06, "LDA": -1.11}, "thickness_coupling_kt2_percent": {"r²SCAN+rVV10": 3.9, "r²SCAN": 3.6, "PBEsol": 4.4, "LDA": 4.7}, "C33_GPa": {"r²SCAN+rVV10": 431, "r²SCAN": 430, "PBEsol": 399, "LDA": 417}, "C11_GPa": {"r²SCAN+rVV10": 436, "r²SCAN": 435, "PBEsol": 402, "LDA": 421}, "C12_GPa": {"r²SCAN+rVV10": 166, "r²SCAN": 164, "PBEsol": 160, "LDA": 168}, "C13_GPa": {"r²SCAN+rVV10": 107, "r²SCAN": 105, "PBEsol": 106, "LDA": 112}, "C44_GPa": {"r²SCAN+rVV10": 111, "r²SCAN": 112, "PBEsol": 99, "LDA": 103}, "sound_speed_along_c_km_per_s": {"r²SCAN+rVV10": 11.55, "r²SCAN": 11.53, "PBEsol": 11.18, "LDA": 11.33}, "gap_eV": {"r²SCAN+rVV10": 3.36, "r²SCAN": 3.37, "PBEsol": 2.68, "LDA": 2.95, "HSE06": 4.13}, "lattice_constants_A": {"r²SCAN+rVV10": [3.033, 5.018], "r²SCAN": [3.036, 5.024], "PBEsol": [3.042, 5.033], "LDA": [3.018, 4.994]}, "what_explains_them_in_r²SCAN+rVV10": {"c_over_a": 1.655, "mean_u": 0.3762, "least_and_most_buckling_of_a_column_A": [0.44, 0.73], "volume_per_cation_site_A3": 19.99, "density_g_per_cm3": 3.364, "by_element": {"Al": {"coordination": 4.0, "bond_A": 1.867, "bader_charge_e": 2.5, "born_charge_11_33_e": [2.54, 2.68], "shift_against_N_pm_per_MV_per_cm": 0.2, "shift_against_N_pm_per_percent_of_strain": 0.8}, "Si": {"coordination": 3.9, "bond_A": 1.749, "bader_charge_e": 3.17, "born_charge_11_33_e": [3.06, 3.16], "shift_against_N_pm_per_MV_per_cm": 0.15, "shift_against_N_pm_per_percent_of_strain": 0.63}, "N": {"coordination": 3.9, "bond_A": 1.857, "bader_charge_e": -2.49, "born_charge_11_33_e": [-2.52, -2.65]}}, "mean_stress_in_the_plane_GPa": -10.3, "vacancies'_and_guest_anions'_sites": [{"what": "cation vacancy", "bonded_sites": ["N", "N", "N", "N"], "nearest_dopant_A": 3.1}], "effective_polar_frequency_11_33_per_cm": [700, 644], "ions'_part_of_the_permittivity_33": {"linear": 4.58, "between fields of ±1 MV/cm": 4.58}, "with_the_ions_clamped": {"e33_C_per_m2": -0.52, "C33_GPa": 525}, "ions'_part_of_e33_C_per_m2": {"linear": 1.7, "between strains of ±0.5%": 1.7}}}}, "changes": {"from": "AlN with Si on 6.25% of the cation sites and compensating vacancies on 2.08% of the cation sites, as a (0001) film at 0% biaxial strain", "the wurtzite phase's static permittivity along c": {"r²SCAN+rVV10": -0.34, "r²SCAN": -0.33, "PBEsol": -0.4, "LDA": -0.39, "methods_agree_on_the_sign": "yes"}, "the wurtzite phase's e33, in C/m²": {"r²SCAN+rVV10": -0.33, "r²SCAN": -0.32, "PBEsol": -0.35, "LDA": -0.35, "methods_agree_on_the_sign": "yes"}, "the wurtzite phase's d33 with its plane clamped, in pm/V": {"r²SCAN+rVV10": -1.3, "r²SCAN": -1.28, "PBEsol": -1.53, "LDA": -1.5, "methods_agree_on_the_sign": "yes"}, "the wurtzite phase's thickness coupling kt², in %": {"r²SCAN+rVV10": -3.0, "r²SCAN": -2.9, "PBEsol": -3.3, "LDA": -3.5, "methods_agree_on_the_sign": "yes"}, "the wurtzite phase's C33, in GPa": {"r²SCAN+rVV10": 57, "r²SCAN": 56, "PBEsol": 56, "LDA": 58, "methods_agree_on_the_sign": "yes"}}, "r²SCAN+rVV10_structure_of_the_wurtzite_phase": {"cell_A": [[9.099, 0.0, 0.0], [0.0, 10.506, 0.0], [0.0, 0.0, 10.037]], "fractional_positions": {"Al": "0.9999 0.9999 0.0004; 0.1662 0.2499 0.0017; 0.9981 0.1682 0.2521; 0.1669 0.4176 0.2535; 0.0001 0.0013 0.5021; 0.1653 0.2518 0.4998; 0.9992 0.1666 0.7505; 0.1654 0.4158 0.7498; 0.9994 0.4994 0.0002; 0.1665 0.7498 0.9998; 0.9998 0.6651 0.2503; 0.1678 0.9179 0.2505; 0.9947 0.4991 0.4983; 0.1681 0.7478 0.5009; 0.9986 0.6658 0.7493; 0.1662 0.9152 0.7497; 0.3333 0.0000 0.0010; 0.4997 0.2486 0.9993; 0.3362 0.1681 0.2516; 0.5012 0.4189 0.2543; 0.5049 0.2557 0.4995; 0.3324 0.1689 0.7497; 0.3311 0.4994 0.9996; 0.5004 0.7499 0.9982; 0.3334 0.6643 0.2504; 0.5007 0.9161 0.2518; 0.3406 0.4970 0.4983; 0.5017 0.7452 0.4974; 0.3357 0.6654 0.7501; 0.5014 0.9152 0.7483; 0.6666 0.0000 0.0004; 0.8335 0.2507 0.0006; 0.6671 0.1682 0.2510; 0.8320 0.4196 0.2557; 0.6679 0.0006 0.5006; 0.8323 0.2560 0.4979; 0.6686 0.1682 0.7507; 0.8301 0.4169 0.7464; 0.6669 0.5015 0.9919; 0.8322 0.7494 0.9982; 0.8321 0.9155 0.2526; 0.8301 0.7459 0.4965; 0.6650 0.6630 0.7475; 0.8323 0.9149 0.7492", "Si": "0.3336 0.0004 0.5009; 0.5025 0.4178 0.7508; 0.6661 0.6675 0.2506", "N": "0.9995 0.9986 0.1895; 0.1679 0.2494 0.1906; 0.0012 0.1648 0.4392; 0.1679 0.4187 0.4416; 0.0004 0.9986 0.6894; 0.1666 0.2493 0.6879; 0.0003 0.1661 0.9389; 0.1660 0.4157 0.9373; 0.0010 0.5007 0.1866; 0.1672 0.7515 0.1888; 0.0016 0.6693 0.4371; 0.1765 0.9205 0.4432; 0.0002 0.5004 0.6885; 0.1682 0.7484 0.6885; 0.9998 0.6673 0.9379; 0.1678 0.9168 0.9371; 0.3350 0.9997 0.1888; 0.5014 0.2511 0.1853; 0.3342 0.1565 0.4443; 0.4873 0.4084 0.4306; 0.3341 0.0008 0.6786; 0.4998 0.2583 0.6931; 0.3325 0.1652 0.9367; 0.4958 0.4144 0.9310; 0.3332 0.5003 0.1850; 0.5062 0.7469 0.1883; 0.3330 0.6661 0.4379; 0.4897 0.9213 0.4430; 0.3420 0.4947 0.6932; 0.5001 0.7497 0.6853; 0.3336 0.6667 0.9378; 0.4987 0.9171 0.9365; 0.6661 0.9992 0.1896; 0.8319 0.2513 0.1871; 0.6664 0.1650 0.4389; 0.8432 0.4129 0.4333; 0.6655 0.0011 0.6883; 0.8338 0.2490 0.6878; 0.6666 0.1661 0.9378; 0.8344 0.4158 0.9383; 0.6654 0.5111 0.1852; 0.8259 0.7459 0.1879; 0.6650 0.6866 0.4168; 0.8357 0.9172 0.4398; 0.6565 0.4950 0.7118; 0.8311 0.7481 0.6857; 0.6658 0.6698 0.9366; 0.8332 0.9165 0.9382"}}, "run_times": ["one phase's search with PET-MAD, and its r²SCAN+rVV10 relaxations in our DFT code, 2 runs (95 atoms): 412 to 683 s each on 8 vCPUs (AMD EPYC).", "one phase's r²SCAN+rVV10 relaxations in our DFT code as a clamped film, with starts and steps from PET-MAD (95 atoms): 229 s on 8 vCPUs (Intel Xeon).", "r²SCAN+rVV10 relaxations and responses to fields and strains, for 1 phase, in our DFT code (95 atoms): 559 s on 16 vCPUs (AMD EPYC).", "the phases relaxed again in r²SCAN, in our DFT code, with steps from PET-MAD (95 atoms): 137 s on 8 vCPUs (Intel Xeon).", "r²SCAN relaxations and responses to fields and strains, for 1 phase, in our DFT code (95 atoms): 406 s on 16 vCPUs (AMD EPYC).", "the phases relaxed again in PBEsol, in our DFT code, with steps from PET-MAD (95 atoms): 44 s on 8 vCPUs (AMD EPYC).", "PBEsol relaxations and responses to fields and strains, for 1 phase, in our DFT code (95 atoms): 406 s on 16 vCPUs (Intel Xeon).", "the phases relaxed again in LDA, in our DFT code, with steps from PET-MAD (95 atoms): 77 s on 8 vCPUs (Intel Xeon).", "LDA relaxations and responses to fields and strains, for 1 phase, in our DFT code (95 atoms): 236 s on 16 vCPUs (AMD EPYC).", "HSE06 single points in our DFT code, with a search for lower electronic states (95 atoms): 173 s on 16 vCPUs (Intel Xeon)."]}